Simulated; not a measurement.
{"solid": "CuAl2", "about": "A candidate conductor for atomic layer deposition. It was relaxed from a database's structure, with no shaking. No other forms were searched, so this needn't be the lowest or the usual one.", "method": "Plane-wave PAW DFT, with no Hubbard U or spin–orbit coupling. rev-vdW-DF2 made the structures, and the other functionals are single points on those. Each energy had a search for lower electronic states, and is extrapolated to no smearing. optB88-vdW is close kin to rev-vdW-DF2, so their agreement shows little, and RPBE has no dispersion, which leaves layered and molecular crystals strained or unbound. Every functional's thermal terms come from rev-vdW-DF2's harmonic phonons (by phonopy), at a fixed volume, with no electronic, magnetic or configurational entropy. Melting, sublimation and other changes of phase are ignored.", "lab_check": "Against 26 measured enthalpies of formation of silicides and aluminides, the mean absolute error was 0.032 eV an atom (5.9% of the mean size) in rev-vdW-DF2, 0.046 (8.6%) in r²SCAN+rVV10, 0.049 (9.1%) in optB88-vdW and 0.026 (4.8%) in RPBE. In rev-vdW-DF2, 226 differences between them of over 0.1 eV an atom (0.29 on average) were 15% off, and 100% had the right sign. So rev-vdW-DF2 met our pass mark (0.07 eV an atom and 15%, with differences under 50% off and 85% right in sign). Other solids weren't checked.", "formation_in_eV_an_atom": {"from": "solid Cu and solid Al", "static_energy": {"rev-vdW-DF2": -0.166, "r²SCAN+rVV10": -0.157, "optB88-vdW": -0.169, "RPBE": -0.155}, "agreement_on_that": "The methods agree on the sign, and range over 0.01 eV an atom, or 9% of their mean.", "enthalpy_at_298_K": {"rev-vdW-DF2": -0.166, "r²SCAN+rVV10": -0.156, "optB88-vdW": -0.168, "RPBE": -0.155}, "free_energy_at_200_°C": {"rev-vdW-DF2": -0.165, "r²SCAN+rVV10": -0.155, "optB88-vdW": -0.167, "RPBE": -0.153}, "free_energy_at_300_°C": {"rev-vdW-DF2": -0.164, "r²SCAN+rVV10": -0.155, "optB88-vdW": -0.167, "RPBE": -0.153}, "free_energy_at_400_°C": {"rev-vdW-DF2": -0.164, "r²SCAN+rVV10": -0.154, "optB88-vdW": -0.166, "RPBE": -0.153}}, "in_rev-vdW-DF2": {"space_group": "I4/mcm (140)", "volume_in_Å³_an_atom": 14.83, "shortest_distances_in_Å": {"Al–Al": 2.707, "Al–Cu": 2.581, "Cu–Cu": 2.437}, "structure": {"cell": {"a_Å": 4.918, "b_Å": 4.918, "c_Å": 4.918, "alpha": 104.218, "beta": 104.218, "gamma": 120.583}, "fractional_positions": "Al 0.1584 0.6584 0.8169; Al 0.3416 0.1584 0.5000; Al 0.6584 0.8416 0.5000; Al 0.8416 0.3416 0.1831; Cu 0.7500 0.7500 0.0000; Cu 0.2500 0.2500 0.0000"}, "phonons": {"atoms_in_the_supercell": 90, "highest_in_cm⁻¹_with_no_LO–TO_splitting": 310, "zero_point_energy_in_eV_an_atom": 0.036, "entropy_at_298_K_in_J/K_a_mole_of_formula_units": 87.8}}, "relaxed_in_each_other_functional": {"r²SCAN+rVV10": {"volume_changes_by_percent": -3.4}, "optB88-vdW": {"volume_changes_by_percent": 1.0}, "RPBE": {"volume_changes_by_percent": 3.0}}, "run_times": ["rev-vdW-DF2 relaxation of a crystal (6 atoms): 10 s on 16 vCPUs (AMD EPYC).", "rev-vdW-DF2 single point, with a search for lower electronic states (6 atoms): 10 s on 16 vCPUs (AMD EPYC).", "r²SCAN+rVV10 single point, with a search for lower electronic states (6 atoms): 20 s on 16 vCPUs (AMD EPYC).", "optB88-vdW single point, with a search for lower electronic states (6 atoms): 10 s on 16 vCPUs (AMD EPYC).", "RPBE single point, with a search for lower electronic states (6 atoms): 9 s on 16 vCPUs (AMD EPYC).", "rev-vdW-DF2 forces for phonopy's finite displacements, in the DFT code (90 atoms): 268 s on 16 vCPUs (AMD EPYC).", "r²SCAN+rVV10 relaxation of a crystal (6 atoms): 7 s on 16 vCPUs (AMD EPYC).", "optB88-vdW relaxation of a crystal (6 atoms): 11 s on 16 vCPUs (AMD EPYC).", "RPBE relaxation of a crystal (6 atoms): 6 s on 16 vCPUs (AMD EPYC)."]}